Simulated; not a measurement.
{"formula": "Cs2GeSe3", "space_group": "C2/m", "property": "surface energy and band edges", "of": {"face": "(0 0 1)", "termination": "half a plane of Se, with CsGe at 1.54 Å beneath it as cut"}, "method": {"name": "r²SCAN+rVV10 on a slab, with HSE06 for the band edges that are marked so", "program": "dft", "known_error": "In our tests on ten faces, ionisation energies were on average 0.4 eV off in HSE06 and 0.8 in r²SCAN, and up to 1.1 and 1.7 too low (MgO), and seven faces' affinities 0.3 and 0.4 eV off on average, and up to 0.9 and 1.2; the surface energy is untested."}, "notes": ["The cut leaves half of one plane on each side, and a face that ends in a whole plane can have very different values.", "The cut breaks 11.6 Cs–Se (3.60 to 4.02 Å) and 3.9 Ge–Se (2.45 Å) bonds per nm², for the two new faces together.", "The slab is bare and stoichiometric. A learned potential (PET-OMat) chose its cut and starting positions, from which r²SCAN+rVV10 relaxed it, with its middle held. A reconstruction may have been missed.", "The remaining notes are on the crystal's structure and ground state.", "The gap in r²SCAN+rVV10 is typically 20 to 30% too narrow, by our tests."], "caution": "The crystal's structure or ground state is in some doubt; see the notes after the results.", "values": {"surface_energy_J_per_m2": 0.37, "ionisation_energy_eV": 5.32, "electron_affinity_eV": 3.28, "ionisation_energy_hse06_eV": 5.68, "electron_affinity_hse06_eV": 3.01, "gap_at_face_eV": 2.03, "tensile_surface_stress_averaged_over_directions_N_per_m": 0.3, "outer_atoms_move_out_from_slab_middle_A": {"Se": -0.17}}, "structure": {"cell": {"a": 14.068, "b": 7.383, "c": 10.244, "beta": 123.53}, "sites": [["Cs", "4i", 0.0847, 0, 0.3615], ["Cs", "4i", 0.2991, 0, 0.1782], ["Ge", "4i", 0.3844, 0, 0.8168], ["Se", "4g", 0, 0.2582, 0], ["Se", "4i", 0.2053, 0, 0.7722], ["Se", "4i", 0.3941, 0, 0.6001]], "relaxed_in": "r²SCAN+rVV10", "starting_structure": "a calculated one from the Materials Project", "slab": {"atoms": 36, "thickness_A": 25.6, "surface_cell": {"a": 7.38, "b": 7.94, "gamma": 117.7}}}, "ground_state": {"method": "r²SCAN+rVV10", "program": "dft", "energy_above_hull_meV_per_atom": 0, "magnetic_order": "none"}, "notes_on_the_results": {"notes": ["Another cut of this face gives 0.24 J/m².", "The remaining notes are on the crystal's structure and ground state.", "Learned potentials relaxed some other structures of this formula and put them higher, and DFT didn't calculate them, so one may still be lower."]}, "run_times": {"this_property": ["The learned potential PET-OMat, first guess at the structure, which DFT may not use (12 atoms): 10 s on 4 vCPUs (AMD EPYC).", "The learned potential PET-OMat, screening and relaxations of candidate slabs, 3 runs (at most 128 atoms): from 45 s (1 face) to 6.9 min (14 faces) on 16 vCPUs (AMD EPYC), summing to 8.4 min.", "r²SCAN+rVV10 relaxation in a fixed cell, 10 runs (cell with vacuum): from 25 s (24 atoms, 6 k-points, 4 steps) to 51 s (36 atoms, 9 k-points, 5 steps) on 16 vCPUs (AMD EPYC), summing to 6.0 min.", "r²SCAN+rVV10 single point, 11 runs (cell with vacuum): from 11 s (24 atoms, 9 k-points) to 27 s (36 atoms, 9 k-points) on 16 vCPUs (AMD EPYC), summing to 3.4 min.", "r²SCAN+rVV10 single point, 7 runs: from 14 s (12 atoms, 3×3×3 k-mesh) to 40 s (24 atoms, 4 k-points, cell with vacuum) on 4 vCPUs (AMD EPYC), summing to 2.5 min.", "r²SCAN+rVV10 single point with band energies, 5 runs (36 atoms, 9 k-points, cell with vacuum): from 39 s (bands at 17 k-points) to 47 s (bands at 20 k-points) on 16 vCPUs (AMD EPYC), summing to 3.5 min.", "r²SCAN+rVV10 single point with band energies, 2 runs (12 atoms, bands at 1 k-point): 10 s (18 k-points) and 11 s (3×3×3 k-mesh) on 4 vCPUs (AMD EPYC).", "HSE06 single point with band energies (12 atoms, 3×3×3 k-mesh, bands at 2 k-points): 21 s on 16 vCPUs (AMD EPYC).", "HSE06 single point, 5 runs (24 atoms, 4 k-points, cell with vacuum): 36 to 55 s each on 16 vCPUs, summing to 3.9 min.", "Together these used 7.0 vCPU-hours.", "These runs were for 5 cuts of its faces together."]}}